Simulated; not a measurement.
{"formula": "RbYPuBr6", "space_group": "P-31c", "property": "effective masses", "method": {"name": "r²SCAN+rVV10 without spin–orbit coupling or phonons, as the bare bands' conductivity masses, averaged over each edge's carriers at 300 K", "program": "The DFT code and BoltzTraP2 26.3.1"}, "notes": ["A carrier's mass is the harmonic mean over directions.", "The distance to the next band is the least at one k-point, among the states within 0.1 eV of the edge.", "A density-of-states mass is that of one band with both spins which would hold as many carriers.", "Spin–orbit coupling splits a degenerate valence top, and can make the holes' density-of-states mass lighter.", "The moments are held in their order, which a real crystal may have lost at 300 K. Another order, even of nearly the same energy, can halve or double a heavy mass.", "Values are capped at 50 mₑ. A heavier mass is only rough, and the interpolation's noise can make it far too light.", "In reality an actinide's 5f bands are much changed by spin–orbit coupling and by correlation, which are left out, so the figures for any edge that is made of them are only a rough guide.", "The remaining notes are on the crystal's structure and ground state.", "A partly filled 5f shell has several states in r²SCAN, and a calculation can end in one that is up to 0.1 eV per atom above the lowest, with another gap and another ranking of the magnetic orders.", "r²SCAN puts the filled 5f levels of plutonium too high and the empty ones too low, so the real gap may be much wider than r²SCAN's, as it was by 1.5 to 2 eV in our tests of three dioxides.", "The ground state's two gaps alone don't show whether spin–orbit coupling has inverted the bands.", "With spin–orbit coupling a gap in r²SCAN+rVV10 is usually too narrow, unless the bands are inverted, so it needn't be nearer the real one than the gap without.", "r²SCAN+rVV10 can choose the wrong magnetic order, or give one to a crystal that really has none."], "caution": "Some of these results are doubtful; see the notes after them.", "structure": {"cell": {"a": 7.543, "c": 13.962}, "sites": [["Rb", "2b", 0, 0, 0], ["Y", "2c", "1/3", "2/3", 0.25], ["Pu", "2d", "2/3", "1/3", 0.25], ["Br", "12i", 0.0184, 0.3819, 0.132]], "relaxed_in": "r²SCAN+rVV10", "starting_structure": "a calculated one from the Alexandria database"}, "values": {"electron_mass_mₑ": 6.4, "electron_masses_by_direction_mₑ": {"in the ab plane": 4.8, "along c": 21}, "electron_density_of_states_mass_mₑ": 6.7, "effective_density_of_conduction_states_at_300_K_per_cm3": 4.3e+20, "conduction_bottom_at": "M", "distance_to_the_next_conduction_band_of_its_spin_eV": 0.0, "distance_to_the_conduction_bottom_of_the_other_spin_eV": 0.13, "hole_mass_mₑ": "over 50", "hole_masses_by_direction_mₑ": {"in the ab plane": 38, "along c": "over 50"}, "hole_density_of_states_mass_mₑ": 20, "effective_density_of_valence_states_at_300_K_per_cm3": 2.3e+21, "valence_top_at": "Γ", "distance_to_the_next_valence_band_of_its_spin_eV": 0.0, "distance_to_the_valence_top_of_the_other_spin_eV": "over 3"}, "ground_state": {"method": "r²SCAN+rVV10", "program": "dft", "energy_above_hull_meV_per_atom": 38, "magnetic_order": "ferromagnetic", "kind_of_order_is_decided_in_this_method": false}, "notes_on_the_results": {"notes": ["Spin–orbit coupling, which is left out, takes much of r²SCAN+rVV10's gap, so the real masses may be far from these, and even several times lighter.", "The valence band comes within 0.02 eV of its top at M too.", "Holes, whose edge lies at Γ: 38.1 mₑ in the ab plane and 990 along c, with a harmonic mean of 56. Their band comes within 0.02 eV of that edge at M, where the gap counts as direct. Their density-of-states mass, that of one band with both spins which would hold as many carriers as all their valleys do, is 20.4 mₑ. Four bands of one spin meet at the edge, to within 5 meV. The other spin's edge lies about 4.43 eV lower.", "The gap of these bands, 0.60 eV, is well under HSE06's, 1.65, so their edges may be other states than the real ones, or have other shapes.", "The remaining notes are on the crystal's structure and ground state.", "The ground state's moments on plutonium are the spins alone, without the orbital moments that spin–orbit coupling brings. The real moments on plutonium, and their order, may be quite different, or they may vanish.", "The magnetic order is undecided, since the lowest states are too close to rank with confidence. The spins lie 7.5 Å or more apart and hardly couple, so they would be paramagnetic at all but the lowest temperatures."], "on_the_method": {"known_error": "We have no test on magnets or on bands as narrow as its electrons' and holes', whose masses depend strongly on the functional, and whose real carriers often hop as small polarons."}}, "run_times": {"this_property": ["r²SCAN+rVV10 single point with band energies, 6 runs (18 atoms, 75 k-points, spin-polarised): from 38 s (bands at 1 k-point) to 4.8 min (bands at 320 k-points) on 16 vCPUs, summing to 16 min.", "BoltzTraP2, band interpolation and Boltzmann transport (18 atoms, 22 bands, 187 irreducible k-points): 7 s on 4 vCPUs (AMD EPYC).", "Together these used 4.2 vCPU-hours."]}}